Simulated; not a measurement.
{"formula": "Y2FeIr2", "space_group": "Immm", "property": "relaxed structure and formation energy", "method": {"name": "r²SCAN", "program": "dft", "known_error": "On magnetic metals in our tests, it missed measured formation enthalpies by 0.08 eV per atom and volumes by 2% on average. Its competing phases and elements may have used any of our builds. Put on one zero, their energies agreed within 0.13 meV per atom in nine of ten, but about one magnetic run in fifty ended in another state."}, "notes": ["A learned potential took the relaxation's first steps, and DFT finished it. No distortion of lower symmetry was looked for, except any that an order of spins or orbitals brings, so the crystal may be unstable against one.", "The values with spin–orbit coupling rest on a further run, with no atom moved and the spins started along c. All the others leave it out.", "The hull is built from a list of measured and predicted phases of these elements, in the same method. Most of those were relaxed by a learned potential and then loosely by DFT, which in a few left the potential's cell as it was.", "In our tests the cohesive energies of 22 transition metals missed by 0.4 eV per atom on average, and a compound carries its elements' errors in proportion.", "The states at the Fermi level are averaged over about 0.1 eV.", "The formation energy is relative to hcp Y (ferromagnetic in r²SCAN, unlike the real metal; the moments lower that metal by about 40 meV per Y atom), ferromagnetic bcc Fe and fcc Ir.", "Our list of phases has no other structure of this formula, so none was compared.", "r²SCAN puts the magnetic metals Cr, Fe and Co too low in energy beside many of their compounds, so one that has been made can seem unstable, most of all where that element is among its competing phases. In our tests, the formation energies of CoSb, Co₂P, Zr₂Co, HfCo₂, FeGe, FeSi and Cr₃Si lay about 0.1 to 0.2 eV per atom above measured ones, but those of Pt's alloys with Cr or Fe (CrPt₃, FePt, FePt₃ and Fe₃Pt) lay about as far below.", "r²SCAN can give a metal moments that are too large, or that the real one lacks, and can choose the wrong order."], "caution": "Some of these results are doubtful; see the notes after them.", "values": {"formation_energy_eV_per_atom": -0.708, "energy_above_hull_meV_per_atom": 2, "cohesive_energy_eV_per_atom": 6.14, "band_gap_eV": 0.0, "states_at_fermi_level_per_eV_per_atom": 0.6, "unenhanced_sommerfeld_coefficient_mJ_per_K2_per_mol_of_atoms": 1.41, "density_g_per_cm3": 10.38, "volume_Å3_per_atom": 19.78, "magnetic_order": "antiferromagnetic", "kind_of_order_is_decided_in_this_method": true, "net_moment_μB_per_formula_unit": 0.0, "formation_energy_with_spin_orbit_eV_per_atom": -0.703, "band_gap_with_spin_orbit_eV": 0.0, "states_at_fermi_level_with_spin_orbit_per_eV_per_atom": 0.58, "dimensions_of_bonding": 3, "is_polar": false, "nearest_neighbours_Å": {"Fe–Ir": 2.53, "Y–Ir": 2.94}, "neighbours": {"Y": "6 Ir (2 at 2.94 and 4 at 2.99 Å), 4 Fe (2 at 3.24 and 2 at 3.35 Å) and 5 Y (1 at 3.47 and 4 at 3.59 Å)", "Fe": "4 Ir at 2.53 Å and 8 Y (4 at 3.24 and 4 at 3.35 Å) [icosahedron]", "Ir": "2 Fe at 2.53 Å, 2 Ir at 2.69 and 3.03 Å and 6 Y (2 at 2.94 and 4 at 2.99 Å)"}, "lowest_mixture_of_other_formulas": [{"formula": "Y4Ir3", "space_group": "R-3m", "share_of_atoms": 0.467, "formation_energy_eV_per_atom": -0.859, "structure_is_from": "Alexandria"}, {"formula": "Y2FeIr3", "space_group": "R-3m", "share_of_atoms": 0.4, "formation_energy_eV_per_atom": -0.772, "structure_is_by_analogy": true}, {"formula": "Fe", "share_of_atoms": 0.133}], "energy_above_that_mixture_meV_per_atom": 2}, "structure": {"cell": {"a": 4.06, "b": 5.721, "c": 8.515}, "sites": [["Y", "4i", 0, 0, 0.296], ["Fe", "2b", 0, 0.5, 0.5], ["Ir", "4g", 0, 0.2646, 0]], "relaxed_in": "r²SCAN", "before_relaxation": {"source": "a calculated one from the Alexandria database", "space_group": "Immm", "cell": {"a": 4.119, "b": 5.655, "c": 8.563}, "sites": [["Y", "4i", 0, 0, 0.2972], ["Fe", "2b", 0, 0.5, 0.5], ["Ir", "4g", 0, 0.2623, 0]]}}, "notes_on_the_results": {"notes": ["In its magnetic order, a distortion strains the crystal by up to 0.2%, which is averaged out in the structure that is given."]}, "run_times": {"relaxation_and_ground_state": ["The learned potential PET-OMat, first guess at the structure, which DFT may not use (5 atoms): 9 s on 4 vCPUs (AMD EPYC).", "r²SCAN single point, 5 runs (5 atoms): from 9 s (96 k-points, spin-polarised) to 28 s (864 k-points, spin-polarised) on 4 vCPUs (AMD EPYC), summing to 77 s.", "r²SCAN single point, 6 runs (10 atoms, spin-polarised): from 10 s (270 k-points, light settings) to 18 s (540 k-points) on 16 vCPUs (AMD EPYC), summing to 81 s.", "r²SCAN relaxation, 2 runs (spin-polarised): 14 s (5 atoms, 576 k-points, 7 steps) and 15 s (10 atoms, 200 k-points, 6 steps) on 16 vCPUs.", "r²SCAN single point with band energies (10 atoms, 540 k-points, bands at 282 k-points, spin-polarised): 32 s on 16 vCPUs (Intel Xeon).", "r²SCAN single point with density of states (10 atoms, 135 k-points, 1,080-point k-mesh for the density of states, spin-polarised): 23 s on 16 vCPUs (AMD EPYC).", "r²SCAN+SOC single point with density of states (10 atoms, 135 k-points, 1,080-point k-mesh for the density of states): 80 s on 16 vCPUs (AMD EPYC).", "Together these used 71 vCPU-minutes."]}}